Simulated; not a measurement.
{"formula": "C8H8CoN4O2S2", "space_group": "P2_1/c", "property": "surface energy and band edges", "of": {"face": "(0 0 1)", "termination": "HO, with H at 0.44 Å beneath it as cut"}, "method": {"name": "r²SCAN+rVV10 on a slab, with HSE06 for the band edges that are marked so", "program": "dft", "known_error": "Magnets with a gap are untested, and on ten faces of other crystals ionisation energies were on average 0.8 eV too low in r²SCAN and 0.4 eV off in HSE06, and up to 1.7 and 1.1 too low."}, "notes": ["The slab was started in the crystal's magnetic order, and no other was tried at the face.", "The band edges are the crystal's own, and leave out the face's states in the gap.", "Layers, chains or molecules can stay where the learned potential left them, with forces under the limit, so the outer atoms' moves are unsure.", "The moments are sizes, for each element's outermost atoms, however deep those lie. Each is within a sphere whose radius is about 0.4 of its atom's shortest bond, so a change in that bond at the face changes the value by that alone.", "The cut breaks 2.5 Co–O (2.06 Å) bonds per nm², for the two new faces together.", "The slab's atoms weren't shaken in DFT, so any distortion that orders the orbitals at the face may have been missed. In our tests with a U on six faces whose ions have a choice of orbitals, shaking lowered two surface energies, by 12 and 23%.", "The slab is bare and stoichiometric. A learned potential (PET-OMat) chose its cut and starting positions, from which r²SCAN+rVV10 relaxed it, with its middle held. A reconstruction may have been missed.", "The remaining notes are on the crystal's structure and ground state.", "Without a U, the gap in r²SCAN+rVV10 of a compound with moments on an open d shell can be several times too narrow.", "r²SCAN+rVV10 can choose the wrong magnetic order, or give one to a crystal that really has none."], "structure": {"cell": {"a": 5.693, "b": 14.158, "c": 6.802, "beta": 96.58}, "sites": [["Co", "2a", 0, 0, 0], ["C", "4e", 0.2151, 0.1662, 0.4506], ["C", "4e", 0.366, 0.0813, 0.4741], ["C", "4e", 0.4094, 0.5821, 0.9277], ["C", "4e", 0.4809, 0.1091, 0.0147], ["O", "4e", 0.0665, 0.5066, 0.804], ["N", "4e", 0.2781, 0.5026, 0.8996], ["N", "4e", 0.2875, 0.0792, 0.9905], ["H", "4e", 0.05, 0.1527, 0.5128], ["H", "4e", 0.1694, 0.1834, 0.2946], ["H", "4e", 0.3068, 0.2257, 0.5257], ["H", "4e", 0.3288, 0.646, 0.865], ["S", "4e", 0.2509, 0.6507, 0.4529]], "relaxed_in": "r²SCAN+rVV10", "starting_structure": "a measured one from the Crystallography Open Database", "slab": {"atoms": 200, "thickness_A": 27.0, "surface_cell": {"a": 5.69, "b": 14.16, "gamma": 90.0}}}, "values": {"surface_energy_J_per_m2": 0.21, "ionisation_energy_eV": 5.63, "electron_affinity_eV": 4.22, "ionisation_energy_hse06_eV": 6.56, "electron_affinity_hse06_eV": 3.81, "gap_at_face_eV": 0.93, "filled_surface_states_above_valence_top_eV": 0.18, "empty_surface_states_below_conduction_bottom_eV": 0.3, "tensile_surface_stress_averaged_over_directions_N_per_m": 0.3, "outer_atoms_move_out_from_slab_middle_A": {"H": 0.07, "O": 0.1}, "moment_within_spheres_of_topmost_atoms_μB": {"Co": 2.4}, "their_moment_within_spheres_in_the_crystal_μB": {"Co": 2.44}}, "ground_state": {"method": "r²SCAN+rVV10", "program": "dft", "energy_above_hull_meV_per_atom": 371, "magnetic_order": "antiferromagnetic"}, "run_times": {"this_property": ["The learned potential PET-OMat, first guess at the structure, which DFT may not use (100 atoms): 32 s on 4 vCPUs (AMD EPYC).", "The learned potential PET-OMat, screening and relaxations of candidate slabs, 4 runs: from 9 s (at most 96 atoms) to 15 min (at most 200 atoms, 4 faces) on 16 vCPUs, summing to 20 min.", "r²SCAN+rVV10 relaxation in a fixed cell, 4 runs (6 k-points, spin-polarised, cell with vacuum): from 2.2 min (100 atoms, 11 steps) to 5.9 min (200 atoms, 11 steps) on 16 vCPUs (AMD EPYC), summing to 17 min.", "r²SCAN+rVV10 single point, 9 runs (spin-polarised): from 25 s (100 atoms, 3 k-points, cell with vacuum) to 4.9 min (200 atoms, 10 k-points, cell with vacuum) on 16 vCPUs (AMD EPYC), summing to 17 min.", "r²SCAN+rVV10 single point with band energies, 3 runs (spin-polarised): from 42 s (100 atoms, 8 k-points, bands at 1 k-point) to 8.4 min (200 atoms, 8 k-points, bands at 22 k-points, cell with vacuum) on 16 vCPUs (AMD EPYC), summing to 17 min.", "HSE06 single point with band energies (100 atoms, 6 k-points, bands at 1 k-point, spin-polarised): 2.3 min on 32 vCPUs (AMD EPYC).", "HSE06 single point, 2 runs (100 atoms, spin-polarised, cell with vacuum): 3.6 min (3 k-points) and 6.8 min (6 k-points) on 16 vCPUs (AMD EPYC).", "Together these used 23 vCPU-hours.", "These runs were for 2 cuts of its faces together."]}}